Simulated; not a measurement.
{"series": "A molecule breaks one of a surface atom's bonds (the etchant: HX; the proton's relay: H₂O; the surface: β-Si₃N₄(0001) with 6.0 X and 6.0 NH per nm²; the site: 1; the bond: to *N (a back bond); the atom's end groups: X; the atom's bonds to the solid: 3)", "what_changes": "the halogen X", "about": "These values are gathered from the members' own records, and the series may have further members that aren't given here. A pair of members is compared in the methods that have both. The methods disagree on it if two put it in opposite orders, each by more than any stated margin, and it's otherwise too close to tell if one is within that margin. Signs are counted likewise. A percentage is null where the mean size is within the margin. Agreement between methods doesn't show that they're right.", "quantities": [{"quantity": "the adsorption energy, in eV", "methods_and_checks": ["Plane-wave PAW DFT on slabs in VASP 6.6.1, with no zero-point terms. A learned potential proposed the structures, r²SCAN+rVV10 converged them, and any other method is a single point on those. Where 17 saddles from the same search were set against experiments, mostly for small molecules on silicon and metals, r²SCAN+rVV10's energy from the gas was off by 0.38 eV on average (70% of their mean size), and too low in 16. Against seven measured activation energies of eliminations from silanes, halodisilanes and germanes in the gas, r²SCAN+rVV10 with zero-point terms was off by 0.18 eV on average (8%), and missed our mark on the changes between like reactions (0.28 eV off, or about 100% of their mean size). On those molecules ωB97M-V (7%) and CCSD(T) (5%) met our marks. The highest step of one atom's removal didn't predict the measured activation energies of eight whole etches of Si and SiO₂, and missed our mark. Three of those, all by halogens or their atoms, had a stage for which no path to a stable product was found, and the other five were off by 0.8 eV on average (about 80%). These checks, and any counts of repeated searches, are from calculations in our DFT code, another code. The quickest 26 of 28 steps that were searched afresh in both codes had the same sort of outcome, though in one a search found only a part of the path. Their r²SCAN+rVV10 barriers and other energies differed by a mean 0.018 eV (under 2%), and by at most 0.05 eV but for two reaction energies (0.13 and 0.28 eV), whose searches probably found different products. The other 2 weren't compared. RPBE has no dispersion term, so can put a state that dispersion binds, as it does a large adsorbed molecule, far too high. The methods' agreement is therefore also counted without it. A value “on a cluster” is a hybrid's on the slab, corrected to the named method on a cluster that is cut from it, and so isn't independent of that hybrid's."], "members": [{"member": "F", "note": "Its own record lists a doubt.", "r²SCAN+rVV10": -1.06, "CCSD(T) on a cluster": -0.82, "HSE06-D3(BJ)": -0.9, "rev-vdW-DF2": -0.91, "RPBE": -0.33, "ωB97M-V on a cluster": -0.88}, {"member": "Cl", "note": "Its own record lists a doubt. Its path starts with one bond already parted, for which no saddle was located.", "r²SCAN+rVV10": -0.61, "CCSD(T) on a cluster": -0.47, "HSE06-D3(BJ)": -0.59, "rev-vdW-DF2": -0.57, "RPBE": -0.12, "ωB97M-V on a cluster": -0.51}], "agreement": {"margin": 0.03, "all methods but CCSD(T) on a cluster and RPBE and ωB97M-V on a cluster": {"on_each_member's_sign": {"agree": 2, "disagree": 0}, "on_each_pair's_order": {"agree": 1, "disagree": 0}}, "all methods": {"on_each_member's_sign": {"agree": 2, "disagree": 0}, "on_each_pair's_order": {"agree": 1, "disagree": 0}}, "HSE06-D3(BJ) against r²SCAN+rVV10": {"on_each_member's_sign": {"agree": 2, "disagree": 0}, "on_each_pair's_order": {"agree": 1, "disagree": 0}, "mean_difference": 0.09, "mean_absolute_difference_as_percent_of_the_mean_size": 10.8, "mean_absolute_difference_in_changes_between_members_as_percent_of_their_mean_size": 31.1}, "rev-vdW-DF2 against r²SCAN+rVV10": {"on_each_member's_sign": {"agree": 2, "disagree": 0}, "on_each_pair's_order": {"agree": 1, "disagree": 0}, "mean_difference": 0.095, "mean_absolute_difference_as_percent_of_the_mean_size": 11.4, "mean_absolute_difference_in_changes_between_members_as_percent_of_their_mean_size": 24.4}, "CCSD(T) on a cluster against r²SCAN+rVV10": {"on_each_member's_sign": {"agree": 2, "disagree": 0}, "on_each_pair's_order": {"agree": 1, "disagree": 0}, "mean_difference": 0.19, "mean_absolute_difference_as_percent_of_the_mean_size": 22.8, "mean_absolute_difference_in_changes_between_members_as_percent_of_their_mean_size": 22.2}, "RPBE against r²SCAN+rVV10": {"on_each_member's_sign": {"agree": 2, "disagree": 0}, "on_each_pair's_order": {"agree": 1, "disagree": 0}, "mean_difference": 0.61, "mean_absolute_difference_as_percent_of_the_mean_size": 73.1, "mean_absolute_difference_in_changes_between_members_as_percent_of_their_mean_size": 53.3}, "ωB97M-V on a cluster against r²SCAN+rVV10": {"on_each_member's_sign": {"agree": 2, "disagree": 0}, "on_each_pair's_order": {"agree": 1, "disagree": 0}, "mean_difference": 0.14, "mean_absolute_difference_as_percent_of_the_mean_size": 16.8, "mean_absolute_difference_in_changes_between_members_as_percent_of_their_mean_size": 17.8}}}, {"quantity": "the reaction energy, in eV", "methods_and_checks": ["Plane-wave PAW DFT on slabs in VASP 6.6.1, with no zero-point terms. A learned potential proposed the structures, r²SCAN+rVV10 converged them, and any other method is a single point on those. Where 17 saddles from the same search were set against experiments, mostly for small molecules on silicon and metals, r²SCAN+rVV10's energy from the gas was off by 0.38 eV on average (70% of their mean size), and too low in 16. Against seven measured activation energies of eliminations from silanes, halodisilanes and germanes in the gas, r²SCAN+rVV10 with zero-point terms was off by 0.18 eV on average (8%), and missed our mark on the changes between like reactions (0.28 eV off, or about 100% of their mean size). On those molecules ωB97M-V (7%) and CCSD(T) (5%) met our marks. The highest step of one atom's removal didn't predict the measured activation energies of eight whole etches of Si and SiO₂, and missed our mark. Three of those, all by halogens or their atoms, had a stage for which no path to a stable product was found, and the other five were off by 0.8 eV on average (about 80%). These checks, and any counts of repeated searches, are from calculations in our DFT code, another code. The quickest 26 of 28 steps that were searched afresh in both codes had the same sort of outcome, though in one a search found only a part of the path. Their r²SCAN+rVV10 barriers and other energies differed by a mean 0.018 eV (under 2%), and by at most 0.05 eV but for two reaction energies (0.13 and 0.28 eV), whose searches probably found different products. The other 2 weren't compared. RPBE has no dispersion term, so can put a state that dispersion binds, as it does a large adsorbed molecule, far too high. The methods' agreement is therefore also counted without it. A value “on a cluster” is a hybrid's on the slab, corrected to the named method on a cluster that is cut from it, and so isn't independent of that hybrid's."], "members": [{"member": "F", "note": "Its own record lists a doubt. It's to the lowest product found, which is at another bond or site than the path. The path's own is +0.01 eV in r²SCAN+rVV10.", "r²SCAN+rVV10": -0.34, "HSE06-D3(BJ)": -0.14, "rev-vdW-DF2": -0.19, "RPBE": 0.08}, {"member": "Cl", "note": "Its own record lists a doubt. It's to the lowest product found, which is at another bond or site than the path.", "r²SCAN+rVV10": 0.95, "HSE06-D3(BJ)": 1.02, "rev-vdW-DF2": 0.93, "RPBE": 1.39}], "agreement": {"margin": 0.03, "all methods but RPBE": {"on_each_member's_sign": {"agree": 2, "disagree": 0}, "on_each_pair's_order": {"agree": 1, "disagree": 0}}, "all methods": {"on_each_member's_sign": {"agree": 1, "disagree": 1}, "on_each_pair's_order": {"agree": 1, "disagree": 0}}, "HSE06-D3(BJ) against r²SCAN+rVV10": {"on_each_member's_sign": {"agree": 2, "disagree": 0}, "on_each_pair's_order": {"agree": 1, "disagree": 0}, "mean_difference": 0.135, "mean_absolute_difference_as_percent_of_the_mean_size": 20.9, "mean_absolute_difference_in_changes_between_members_as_percent_of_their_mean_size": 10.1}, "rev-vdW-DF2 against r²SCAN+rVV10": {"on_each_member's_sign": {"agree": 2, "disagree": 0}, "on_each_pair's_order": {"agree": 1, "disagree": 0}, "mean_difference": 0.065, "mean_absolute_difference_as_percent_of_the_mean_size": 13.2, "mean_absolute_difference_in_changes_between_members_as_percent_of_their_mean_size": 13.2}, "RPBE against r²SCAN+rVV10": {"on_each_member's_sign": {"agree": 1, "disagree": 1}, "on_each_pair's_order": {"agree": 1, "disagree": 0}, "mean_difference": 0.43, "mean_absolute_difference_as_percent_of_the_mean_size": 66.7, "mean_absolute_difference_in_changes_between_members_as_percent_of_their_mean_size": 1.6}}}]}